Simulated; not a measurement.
{"material": "I4/m Ga₂Te₅(121) on P4₂/ncm AuBr(001)", "family": "junctions of semiconductors and insulators", "design": {"substrate": "AuBr", "film": "Ga2Te5", "fit": 1}, "method": "One abrupt interface between two stoichiometric slabs in vacuum, at 0 K, with the film strained to the substrate. Indices are on the axes of each space group's standard setting. Each crystal was relaxed beforehand in r²SCAN+rVV10 in VASP. The learned potential PET-MAD ranked its faces and endings, and with D3 chose the arrangement, and but for magnetic metals and some other magnets set the film's thinning and inner displacements and each slab's far face, which DFT holds as they are. r²SCAN+rVV10 in our DFT code (PAW, 480 eV, dipole correction) relaxed up to 6 Å on each side of the interface, and the same atoms of each slab alone, for up to three pairs of endings. The values are those of the pair with the highest work of separation less the cost of its two cuts, which is the potential's less what the bare slabs gain in DFT. Band edges are those of the unstrained bulk crystals in HSE06, plus any spin–orbit shift from r²SCAN in VASP, lined up by the atoms' potentials in each slab's middle, and followed to the interface along any field there.", "check_against_measurements": {"summary": "The valence offsets were compared with published measurements on 103 pairs, whatever face was measured, and the conduction offsets on 40, many of them derived from measured gaps. They were 0.91 and 0.93 eV off (root mean square). Half of the valence offsets were within 0.38 eV, but 19 missed by over 1 eV, and the worst by 3.9 eV. Sorted afterwards, those with a face that is said to be made neutral by a partly filled plane, or with a warning of a field, did no better than predicting no change, and those with a gap of over 6 eV were about 1.2 eV off. The work and the dipole are unchecked. About a fifth of the library was added after this comparison: most of its magnets, ordered alloys and semimetals, every crystal of over 24 atoms, and those with Pr, Nd or a noble gas.", "properties": {"valence offset": {"bar": "missed, with a mean error in a change of 0.92 eV, against a bar of 0.35 and 1.76 for predicting no change", "least_change_taken_as_resolved": "0.95 eV"}, "conduction offset": {"bar": "missed, with a mean error in a change of 0.70 eV, against a bar of 0.35 and 1.42 for predicting no change", "least_change_taken_as_resolved": "0.95 eV"}}}, "warnings": ["Nothing tests how far the two crystals would react in time, or whether this interface could be grown. Other faces, endings or oxygen contents can give very different values."], "caution": "Some of these results are doubtful; see the notes after them.", "substrate": {"formula": "AuBr", "space_group": "P4_2/ncm", "lattice_lengths_A": [4.184, 4.184, 12.564], "face": "(001)", "cells_in_the_ending": 1, "outer_planes_before_relaxing": "Br, Au₂ at 2.0 Å", "on_the_relaxed_bare_face": "each element's outermost atom lies at a depth of 0.0 Å for Br and 2.0 Å for Au", "hse06_gap_eV": 2.5, "r2scan_rvv10_gap_without_spin_orbit_coupling_eV": 1.82, "spin_orbit_coupling_included": true, "bare_ionisation_energy_eV": 5.8, "bare_electron_affinity_eV": 3.3}, "film": {"formula": "Ga2Te5", "space_group": "I4/m", "lattice_lengths_A": [8.016, 8.016, 6.861], "face": "(121)", "cells_in_the_ending": 1, "outer_planes_before_relaxing": "Ga, Te at 0.3 Å, Te₃ at 0.8 Å, Te at 1.3 Å", "on_the_relaxed_bare_face": "each element's outermost atom lies at a depth of 0.0 Å for Te and 0.7 Å for Ga", "note": "The lattice lengths are the unstrained crystal's, and the bare levels the strained film's.", "hse06_gap_eV": 1.5, "r2scan_rvv10_gap_without_spin_orbit_coupling_eV": 1.18, "spin_orbit_coupling_included": true, "bare_ionisation_energy_eV": 5.75, "bare_electron_affinity_eV": 4.25}, "fit": "2 cells of Ga₂Te₅(121) on 8 of AuBr(001), with [11-3] along [1-10], in 140.0 Å² and 194 atoms; the film is strained by +1.1% and −0.2% in the plane and +0.1% along its normal", "values": {"valence_offset_eV": 0.07, "conduction_offset_eV": -0.93, "work_of_separation_J_per_m2": 0.2, "shortest_distance_across_A": 3.47, "interface_dipole_eV": 0.02, "alignment": "between types I and II, as the two valence edges are nearly level"}, "standard_errors": {}, "definitions": {"valence_offset_eV": "The film's valence edge less the substrate's.", "conduction_offset_eV": "The film's conduction edge less the substrate's.", "work_of_separation_J_per_m2": "The energy to part the interface into two relaxed slabs, with the film still strained.", "shortest_distance_across_A": "The shortest distance between an atom of the substrate and one of the film.", "interface_dipole_eV": "How far joining raises the film's levels against the substrate's, from where a common vacuum level puts them."}, "search": ["the learned potential PET-MAD, with D3's dispersion, relaxed 32 placings, and has a work of separation of 0.21 J/m² for this one", "AuBr ends, before relaxing and in one cell of its face, in Br, Au₂ at 2.0 Å", "Ga₂Te₅ ends, before relaxing and in one cell of its face, in Ga, Te at 0.3 Å, Te₃ at 0.8 Å, Te at 1.3 Å"], "other_endings": [], "bonding": "shortest distance across 3.47 Å (Te–Br, the film's atom first); contacts within 1.17 times their covalent radii and 0.7 Å of both atoms' shortest: none", "structure": {"cell_A": [[-8.367, 8.367, 0.0], [-4.184, -12.551, 0.0], [0.0, 0.0, 53.76]], "symbols": "Br Au Au Br Br Au Au Br Br Au Au Br Br Au Au Br Br Au Au Br Br Au Au Br Br Au Au Br Br Au Au Br Br Au Au Br Br Au Au Br Br Au Au Br Br Au Au Br Br Au Au Br Br Au Au Br Br Au Au Br Br Au Au Br Br Au Au Br Br Au Au Br Br Au Au Br Br Au Au Br Br Au Au Br Br Au Au Br Br Au Au Br Br Au Au Br Ga Te Te Te Te Te Ga Ga Te Te Te Te Te Ga Ga Te Te Te Te Te Ga Ga Te Te Te Te Te Ga Ga Te Te Te Te Te Ga Ga Te Te Te Te Te Ga Ga Te Te Te Te Te Ga Ga Te Te Te Te Te Ga Ga Te Te Te Te Te Ga Ga Te Te Te Te Te Ga Ga Te Te Te Te Te Ga Ga Te Te Te Te Te Ga Ga Te Te Te Te Te Ga Ga Te Te Te Te Te Ga", "substrate_atoms": 96, "positions_from_the_learned_potential_A": [[-8.37, -2.09, 7.07], [-7.32, -3.14, 9.06], [-5.23, -1.05, 9.07], [-6.27, -4.19, 11.05], [-8.37, -2.09, 13.35], [-5.23, -3.14, 15.34], [-7.32, -1.05, 15.34], [-6.28, -4.18, 17.33], [-8.34, -2.06, 19.69], [-7.32, -3.13, 21.68], [-5.24, -1.02, 21.69], [-6.31, -4.24, 23.67], [-8.37, 2.09, 7.07], [-7.32, 1.04, 9.06], [-5.23, 3.13, 9.07], [-6.27, -0.01, 11.05], [-8.37, 2.09, 13.35], [-5.23, 1.05, 15.34], [-7.32, 3.14, 15.34], [-6.28, -0.0, 17.33], [-8.4, 2.06, 19.71], [-7.33, 1.05, 21.72], [-5.26, 3.14, 21.59], [-6.26, 0.02, 23.71], [-8.37, 6.27, 7.07], [-7.32, 5.22, 9.06], [-9.41, -5.24, 9.07], [-6.27, 4.18, 11.05], [-8.37, 6.28, 13.35], [-5.23, 5.23, 15.34], [-7.32, 7.32, 15.34], [-6.28, 4.18, 17.33], [-8.31, 6.18, 19.53], [-7.31, 5.21, 21.6], [-9.43, -5.22, 21.63], [-6.27, 4.2, 23.61], [-4.18, -6.28, 7.07], [-3.14, -7.33, 9.06], [-9.41, 3.13, 9.07], [-10.46, -0.01, 11.05], [-4.18, -6.28, 13.35], [-9.41, 1.05, 15.34], [-3.14, -5.23, 15.34], [-10.46, -0.0, 17.33], [-4.19, -6.24, 19.65], [-3.17, -7.32, 21.63], [-9.44, 3.14, 21.68], [-10.54, -0.01, 23.64], [-4.18, -2.09, 7.07], [-3.14, -3.14, 9.06], [-1.04, -1.05, 9.07], [-2.09, -4.19, 11.05], [-4.18, -2.09, 13.35], [-9.41, 5.23, 15.34], [-3.14, -1.05, 15.34], [-2.09, -4.18, 17.33], [-4.22, -2.09, 19.68], [-3.15, -3.13, 21.65], [-1.01, -1.06, 21.43], [-2.08, -4.12, 23.67], [-4.18, 2.09, 7.07], [-3.14, 1.04, 9.06], [-5.23, -9.42, 9.07], [-2.09, -0.01, 11.05], [-4.18, 2.09, 13.35], [-1.05, 1.05, 15.34], [-3.14, 3.14, 15.34], [-2.09, 0.0, 17.33], [-4.28, 2.14, 19.54], [-3.14, 1.06, 21.44], [-5.23, -9.42, 21.52], [-2.03, 0.04, 23.39], [-8.37, -6.28, 7.07], [-7.32, -7.33, 9.06], [-5.23, -5.24, 9.07], [-6.27, -8.37, 11.05], [-8.37, -6.28, 13.35], [-5.23, -7.32, 15.34], [-7.32, -5.23, 15.34], [-6.28, -8.37, 17.33], [-8.38, -6.22, 19.62], [-7.35, -7.34, 21.57], [-5.26, -5.24, 21.65], [-6.34, -8.47, 23.53], [-4.18, -10.46, 7.07], [-11.5, -3.14, 9.06], [-9.41, -1.05, 9.07], [-10.46, -4.19, 11.05], [-4.18, -10.46, 13.35], [-9.41, -3.14, 15.34], [-3.14, -9.41, 15.34], [-10.46, -4.18, 17.33], [-4.12, -10.46, 19.57], [-11.48, -3.14, 21.59], [-9.42, -1.04, 21.68], [-10.48, -4.17, 23.63], [-5.26, -10.84, 45.97], [-5.06, -8.4, 46.69], [-7.25, -0.73, 46.26], [-9.88, -2.86, 45.94], [-10.06, 1.74, 46.13], [-5.74, -4.84, 45.6], [-7.35, -8.48, 45.45], [-7.21, 0.03, 43.79], [-8.8, -3.6, 43.48], [-4.61, -10.45, 43.03], [-5.05, -5.96, 42.87], [-7.38, -7.79, 42.84], [-9.51, 0.01, 42.45], [-11.12, -3.69, 42.13], [-4.56, -9.61, 40.54], [-4.05, -7.03, 40.24], [-8.24, -5.5, 39.87], [-8.6, -1.05, 39.74], [-11.05, -2.88, 39.62], [-6.87, -9.71, 39.25], [-6.37, -7.13, 38.95], [-8.17, -4.68, 37.36], [-5.57, 4.18, 37.06], [-3.49, -8.93, 36.69], [-5.94, -10.77, 36.56], [-6.3, -6.31, 36.43], [-8.4, 1.49, 36.07], [-9.98, -2.2, 35.77], [-3.42, -8.11, 34.17], [-2.91, -5.53, 33.88], [-5.01, 2.27, 33.51], [-7.46, 0.44, 33.38], [-9.91, -1.38, 33.25], [-5.74, -8.22, 32.89], [-5.23, -5.64, 32.59], [-4.93, 3.18, 31.03], [-8.64, -6.82, 30.66], [-10.76, 0.95, 30.28], [-4.74, -9.23, 30.23], [-3.09, 1.55, 30.13], [-9.33, -3.25, 29.64], [-8.84, -0.6, 29.33], [-2.41, -6.73, 27.66], [-4.07, -10.37, 27.45], [-8.14, -8.58, 27.01], [-6.23, 2.29, 27.17], [-8.8, 0.14, 26.86], [-4.69, -6.77, 26.41], [-2.48, 1.91, 27.15], [-3.17, -4.56, 45.97], [-2.96, -2.13, 46.69], [-9.34, -7.01, 46.26], [-7.79, 3.42, 45.94], [-12.15, -4.54, 46.13], [-3.65, 1.44, 45.6], [-5.26, -2.2, 45.45], [-9.3, -6.24, 43.79], [-6.71, 2.68, 43.48], [-2.52, -4.18, 43.03], [-2.96, 0.31, 42.87], [-5.29, -1.52, 42.84], [-7.42, 6.28, 42.45], [-9.03, 2.58, 42.13], [-2.46, -3.33, 40.54], [-1.96, -0.75, 40.24], [-6.15, 0.78, 39.87], [-6.51, 5.22, 39.74], [-8.96, 3.4, 39.62], [-4.78, -3.44, 39.25], [-4.28, -0.86, 38.95], [-6.08, 1.6, 37.36], [-7.67, -2.1, 37.06], [-1.39, -2.66, 36.69], [-3.85, -4.49, 36.56], [-4.21, -0.04, 36.43], [-10.49, -4.78, 36.07], [-7.89, 4.07, 35.77], [-1.33, -1.84, 34.17], [-0.82, 0.74, 33.88], [-7.1, -4.0, 33.51], [-9.56, -5.84, 33.38], [-7.82, 4.89, 33.25], [-3.64, -1.94, 32.89], [-3.14, 0.64, 32.59], [-7.01, -3.12, 31.01], [-6.54, -0.55, 30.68], [-8.64, 7.23, 30.35], [-2.61, -2.98, 30.27], [-5.16, -4.75, 30.11], [-7.25, 3.04, 29.66], [-6.75, 5.68, 29.31], [-0.37, -0.44, 27.74], [-1.9, -4.09, 27.54], [-5.99, -2.3, 27.09], [-8.28, -3.97, 27.16], [-6.79, 6.45, 26.84], [-2.78, -0.58, 26.75], [-4.48, -4.35, 27.15]], "relaxed_positions_A": [[-8.37, -2.09, 7.07], [-7.32, -3.14, 9.06], [-5.23, -1.05, 9.07], [-6.27, -4.19, 11.05], [-8.37, -2.09, 13.35], [-5.23, -3.14, 15.34], [-7.32, -1.05, 15.34], [-6.28, -4.18, 17.33], [-8.35, -2.06, 19.69], [-7.32, -3.14, 21.68], [-5.24, -1.02, 21.68], [-6.3, -4.23, 23.66], [-8.37, 2.09, 7.07], [-7.32, 1.04, 9.06], [-5.23, 3.13, 9.07], [-6.27, -0.01, 11.05], [-8.37, 2.09, 13.35], [-5.23, 1.05, 15.34], [-7.32, 3.14, 15.34], [-6.28, 0.0, 17.33], [-8.4, 2.06, 19.72], [-7.33, 1.04, 21.71], [-5.27, 3.14, 21.59], [-6.26, 0.01, 23.71], [-8.37, 6.27, 7.07], [-7.32, 5.22, 9.06], [-9.41, -5.24, 9.07], [-6.27, 4.18, 11.05], [-8.37, 6.28, 13.35], [-5.23, 5.23, 15.34], [-7.32, 7.32, 15.34], [-6.28, 4.18, 17.33], [-8.31, 6.18, 19.53], [-7.31, 5.21, 21.59], [-9.44, -5.21, 21.63], [-6.28, 4.19, 23.6], [-4.18, -6.28, 7.07], [-3.14, -7.33, 9.06], [-9.41, 3.13, 9.07], [-10.46, -0.01, 11.05], [-4.18, -6.28, 13.35], [-9.41, 1.05, 15.34], [-3.14, -5.23, 15.34], [-10.46, 0.0, 17.33], [-4.19, -6.24, 19.64], [-3.17, -7.31, 21.63], [-9.44, 3.15, 21.68], [-10.54, -0.0, 23.63], [-4.18, -2.09, 7.07], [-3.14, -3.14, 9.06], [-1.04, -1.05, 9.07], [-2.09, -4.19, 11.05], [-4.18, -2.09, 13.35], [-9.41, 5.23, 15.34], [-3.14, -1.05, 15.34], [-2.09, -4.18, 17.33], [-4.23, -2.1, 19.69], [-3.14, -3.14, 21.65], [-1.02, -1.05, 21.42], [-2.08, -4.13, 23.67], [-4.18, 2.09, 7.07], [-3.14, 1.04, 9.06], [-5.23, -9.42, 9.07], [-2.09, -0.01, 11.05], [-4.18, 2.09, 13.35], [-1.05, 1.05, 15.34], [-3.14, 3.14, 15.34], [-2.09, 0.0, 17.33], [-4.28, 2.14, 19.54], [-3.14, 1.05, 21.43], [-5.23, -9.42, 21.52], [-2.05, 0.02, 23.39], [-8.37, -6.28, 7.07], [-7.32, -7.33, 9.06], [-5.23, -5.24, 9.07], [-6.27, -8.37, 11.05], [-8.37, -6.28, 13.35], [-5.23, -7.32, 15.34], [-7.32, -5.23, 15.34], [-6.28, -8.37, 17.33], [-8.38, -6.22, 19.63], [-7.35, -7.34, 21.57], [-5.26, -5.24, 21.64], [-6.34, -8.48, 23.52], [-4.18, -10.46, 7.07], [-11.5, -3.14, 9.06], [-9.41, -1.05, 9.07], [-10.46, -4.19, 11.05], [-4.18, -10.46, 13.35], [-9.41, -3.14, 15.34], [-3.14, -9.41, 15.34], [-10.46, -4.18, 17.33], [-4.12, -10.46, 19.57], [-11.48, -3.14, 21.58], [-9.43, -1.03, 21.67], [-10.49, -4.16, 23.62], [-5.26, -10.82, 45.97], [-5.06, -8.39, 46.69], [-7.25, -0.72, 46.26], [-9.88, -2.84, 45.94], [-10.06, 1.75, 46.13], [-5.75, -4.82, 45.6], [-7.35, -8.46, 45.45], [-7.22, 0.05, 43.79], [-8.8, -3.58, 43.48], [-4.62, -10.44, 43.03], [-5.06, -5.95, 42.87], [-7.39, -7.78, 42.84], [-9.51, 0.02, 42.45], [-11.12, -3.68, 42.13], [-4.56, -9.59, 40.54], [-4.06, -7.01, 40.24], [-8.24, -5.48, 39.87], [-8.6, -1.04, 39.74], [-11.05, -2.86, 39.62], [-6.88, -9.7, 39.25], [-6.37, -7.12, 38.95], [-8.18, -4.66, 37.36], [-5.58, 4.19, 37.06], [-3.49, -8.92, 36.69], [-5.94, -10.75, 36.56], [-6.3, -6.3, 36.43], [-8.4, 1.51, 36.07], [-9.99, -2.19, 35.77], [-3.42, -8.1, 34.17], [-2.92, -5.52, 33.88], [-5.01, 2.29, 33.51], [-7.47, 0.45, 33.38], [-9.92, -1.37, 33.25], [-5.74, -8.2, 32.89], [-5.23, -5.63, 32.59], [-4.93, 3.17, 31.02], [-8.65, -6.82, 30.67], [-10.77, 0.96, 30.28], [-4.74, -9.22, 30.22], [-3.09, 1.55, 30.12], [-9.32, -3.26, 29.64], [-8.85, -0.6, 29.34], [-2.39, -6.71, 27.67], [-4.05, -10.36, 27.47], [-8.15, -8.59, 27.0], [-6.24, 2.29, 27.17], [-8.8, 0.14, 26.86], [-4.67, -6.75, 26.42], [-2.45, 1.92, 27.16], [-3.17, -4.55, 45.97], [-2.97, -2.11, 46.69], [-9.34, -6.99, 46.26], [-7.79, 3.43, 45.94], [-12.15, -4.52, 46.13], [-3.66, 1.45, 45.6], [-5.26, -2.19, 45.45], [-9.31, -6.23, 43.79], [-6.71, 2.69, 43.48], [-2.53, -4.16, 43.03], [-2.97, 0.33, 42.87], [-5.29, -1.5, 42.84], [-7.42, 6.3, 42.45], [-9.03, 2.6, 42.13], [-2.47, -3.32, 40.54], [-1.96, -0.74, 40.24], [-6.15, 0.79, 39.87], [-6.51, 5.24, 39.74], [-8.96, 3.41, 39.62], [-4.78, -3.42, 39.25], [-4.28, -0.84, 38.95], [-6.08, 1.61, 37.36], [-7.67, -2.08, 37.06], [-1.4, -2.64, 36.69], [-3.85, -4.48, 36.56], [-4.21, -0.02, 36.43], [-10.49, -4.77, 36.07], [-7.89, 4.09, 35.77], [-1.33, -1.82, 34.17], [-0.83, 0.75, 33.88], [-7.11, -3.99, 33.51], [-9.56, -5.82, 33.38], [-7.82, 4.91, 33.25], [-3.65, -1.93, 32.89], [-3.14, 0.65, 32.59], [-7.01, -3.12, 31.01], [-6.55, -0.56, 30.68], [-8.66, 7.23, 30.34], [-2.62, -2.97, 30.26], [-5.16, -4.75, 30.11], [-7.24, 3.03, 29.66], [-6.76, 5.68, 29.32], [-0.35, -0.43, 27.74], [-1.88, -4.08, 27.54], [-6.01, -2.31, 27.08], [-8.29, -3.98, 27.16], [-6.77, 6.43, 26.85], [-2.75, -0.56, 26.73], [-4.46, -4.33, 27.15]], "largest_force_eV_per_A": 0.018}, "notes_on_the_results": {"warnings": ["The calculated cell of AuBr differs in shape from its measured one by over 5%, so the fit and the strains may not be the real crystal's."]}, "run_times": ["structure search with the learned potential PET-MAD and D3 (194 atoms): 578 s on 16 vCPUs (AMD EPYC).", "r²SCAN+rVV10 potentials and edges of a bulk crystal in our DFT code, 2 runs (7 to 8 atoms): 5 to 7 s each on 16 vCPUs (AMD EPYC, Intel Xeon).", "HSE06 band edges of a bulk crystal in our DFT code, 2 runs (7 to 8 atoms): 8 to 9 s each on 16 vCPUs (AMD EPYC).", "r²SCAN+rVV10 relaxation of a slab in our DFT code, 3 runs (96 to 194 atoms): 39 to 682 s each on 16 vCPUs (AMD EPYC, Intel Xeon).", "r²SCAN+rVV10 single point of a slab in our DFT code, 3 runs (96 to 194 atoms): 27 to 428 s each on 16 vCPUs (AMD EPYC, Intel Xeon)."]}